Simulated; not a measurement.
{"formula": "Pd6AuBi", "space_group": "P4/mmm", "property": "optical response and colour of a metal", "method": {"name": "r²SCAN", "program": "dft", "known_error": "In our tests on 21 metals, its reflectance near 633 nm missed the measured one by 4 percentage points in the median, but by 19 to 28 in copper, TiN and AuAl₂, and in an earlier test by 38 in VN."}, "notes": ["The spectrum is that of independent particles, without local fields or spin–orbit coupling. The free electrons' damping isn't calculated, but taken as 0.1 eV. The transitions between bands are smeared by 0.1 eV, and their lifetimes, which would smooth peaks and dips, are left out.", "A reflectance is a flat surface's at normal incidence, and the colour is that of its mirror reflection in daylight. They and ε are means over polarisations. The film is free-standing and has that mean ε, and the sunlight is AM1.5G. The sphere is far smaller than the wavelength, and a value for a range is a mean over photon energy.", "The lowest plasmon is taken as the first energy at which ε₁ rises through zero with an ε₂ under 2, or under 5 if that zero is sharp."], "caution": "The crystal's structure or ground state is in some doubt; see the notes after the results.", "structure": {"cell": {"a": 5.644, "c": 4.101}, "sites": [["Pd", "2e", 0, 0.5, 0.5], ["Pd", "4j", 0.2468, 0.2468, 0], ["Au", "1b", 0, 0, 0.5], ["Bi", "1d", 0.5, 0.5, 0.5]], "relaxed_in": "r²SCAN", "starting_structure": "a calculated one from the Alexandria database"}, "values": {"unscreened_plasma_energy_of_free_electrons_eV": 4.18, "least_unscreened_plasma_energy_over_polarisations_eV": 3.9, "polarisation_of_plasmon_and_onset": "none, as they are those of the mean ε", "lowest_plasmon_eV": null, "interband_onset_eV": null, "reflectance_percent": {"450 nm": 60, "550 nm": 61, "633 nm": 64, "650 nm": 65}, "permittivity_at_633_nm": {"ε1": -8.8, "ε2": 23}, "interband_ε2": {"0.5 eV": 72, "0.75 eV": 68, "1 eV": 52, "1.25 eV": 39, "1.5 eV": 31, "2 eV": 22, "3 eV": 12, "5 eV": 5.7}, "plasmonic_quality_−ε1/ε2_at_633_nm": 0.38, "colour_CIELAB": {"L*": 83, "a*": 1, "b*": 2, "C*": 2}, "sunlight_absorbed_by_an_opaque_piece_percent": 35, "daylight_through_a_10_nm_film_percent": 21, "width_of_hyperbolic_range_eV": 0.0, "absorption_of_a_small_sphere_in_water_um2_per_um3": {"400 to 700 nm": 15, "700 to 1350 nm": 4.0}, "mean_interband_ε2_from_800_to_2500_nm": 52}, "ground_state": {"method": "r²SCAN", "program": "dft", "energy_above_hull_meV_per_atom": 10, "magnetic_order": "none"}, "notes_on_the_results": {"notes": ["The free electrons' plasma energy is 4.18 eV (4.3 across c and 3.9 along c). The mean ε₁ first rises through zero at 7.42 eV, but with an ε₂ of 2.9 that is too damped to count as a plasmon. With such a loss a zero counts only if its width is under a fifth of its energy, and this one's width is 4.85 eV. The mean ε has no plasmon up to 24 eV.", "The mean ε₂ of the transitions between bands is already over 1 at 0.3 eV, the lowest energy that is looked at, so no onset is given.", "The absorption of a small sphere of it in water has no strong, clear peak between 0.5 and 5 eV, but rises to 85 μm² per μm³ by 5 eV. The sphere's plasmon needs ε₁ near −3.5 and a small ε₂.", "The remaining notes are on the crystal's structure and ground state.", "The crystal lies 10 meV per atom above another structure of this formula, one from our own calculations in space group Fm-3m."]}, "run_times": {"this_property": ["r²SCAN single point with independent-particle optics (8 atoms, 448 k-points, 112-point k-mesh for the optics, 142 bands, k·p interpolation between the k-points): 82 s on 4 vCPUs (AMD EPYC)."]}}